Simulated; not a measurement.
{"formula": "CsNbN2", "space_group": "Fd-3m", "property": "elastic stiffness", "method": {"name": "r²SCAN, from the stresses under strains of about 1% with the atoms relaxed, at 0 K", "program": "dft", "known_error": "In our tests of r²SCAN on semiconductors and insulators without moments, the bulk modulus was typically 6% from the measured one (167 crystals), and the shear modulus 4%, mostly too high (57)."}, "notes": ["The constants are the independent ones, in Voigt's notation.", "The first three moduli are a polycrystal's, as Hill's means of Reuss's and Voigt's bounds, and they give the sound speeds and the Debye temperature. The hydrostatic bulk modulus is a single crystal's, in the limit of zero pressure. The minimum conductivity is Cahill's estimate of what vibrations alone would carry in the same solid fully disordered, at high temperature, and isn't the crystal's.", "An elastically stable crystal can still have unstable vibrations.", "The remaining notes are on the crystal's structure and ground state.", "A real form can lie above another if it is made at high pressure or temperature. DFT can also misrank two forms, as r²SCAN puts rutile above anatase, and hcp Co above bcc.", "The gap in r²SCAN is typically 20 to 30% too narrow, by our tests."], "structure": {"origin_choice": 2, "cell": {"a": 8.894}, "sites": [["Cs", "8a", 0.125, 0.125, 0.125], ["Nb", "8b", 0.375, 0.375, 0.375], ["N", "16d", 0.5, 0.5, 0.5]], "relaxed_in": "r²SCAN", "starting_structure": "a calculated one from the Materials Project"}, "values": {"bulk_modulus_GPa": 104, "shear_modulus_GPa": 33.7, "young_modulus_GPa": 91.2, "poisson_ratio": 0.35, "elastically_stable": true, "elastic_constants_GPa": {"C11": 132, "C12": 89.2, "C44": 45.7}, "density_g_per_cm3": 4.79, "hydrostatic_bulk_modulus_GPa": 104, "bulk_modulus_bounds_GPa": [104, 104], "shear_modulus_bounds_GPa": [31.4, 36.0], "universal_anisotropy_index": 0.73, "bulk_over_shear_modulus": 3.07, "young_moduli_along_x_y_z_GPa": [60.1, 60.1, 60.1], "linear_compressibilities_along_x_y_z_per_TPa": [3.22, 3.22, 3.22], "longitudinal_sound_speed_km_per_s": 5.56, "transverse_sound_speed_km_per_s": 2.65, "mean_sound_speed_km_per_s": 2.98, "debye_temperature_K": 317, "minimum_lattice_thermal_conductivity_W_per_m_K": 0.77}, "ground_state": {"method": "r²SCAN", "program": "dft", "energy_above_hull_meV_per_atom": 9, "magnetic_order": "none"}, "notes_on_the_results": {"notes": ["The remaining notes are on the crystal's structure and ground state.", "The crystal lies 9 meV per atom above another structure of this formula, one from the Materials Project in space group Pbca."]}, "run_times": {"this_property": ["r²SCAN relaxation in a fixed cell for the elastic constants, 2 runs (8 atoms, 5×5×5 k-mesh, 3 steps): 19 s each on 4 vCPUs (AMD EPYC)."]}}